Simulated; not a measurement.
{"formula": "CrSbS2", "space_group": "P2_1/m", "property": "magnetic moments under pressure", "method": {"name": "r²SCAN, from cells of slightly less and more volume with the shape and atoms relaxed, at 0 K", "program": "dft", "known_error": "In our tests of r²SCAN on three strongly magnetic metals, the net moment's fall with pressure was within 12% of the measured one in two of them, but three times too small in YFe₂, and in 29 crystals whose d ln m/d ln V was 1 or more, another meta-GGA found no magnetic order in half, and typically differed by a factor of two in the rest."}, "notes": ["The values leave out spin–orbit coupling.", "The remaining notes are on the crystal's structure and ground state.", "Without a U, r²SCAN can turn an insulating sulfide or selenide with moments into a metal, as r²SCAN did GaV₄S₈ in our tests, though most such metals had no gap in HSE06 either.", "r²SCAN can give a metal moments that are too large, or that the real one lacks, and can choose the wrong order."], "caution": "Some of these results are doubtful; see the notes after them.", "values": {"log_moment_slope_with_log_volume": 0.4, "hydrostatic_bulk_modulus_GPa": 61.4}, "structure": {"cell": {"a": 5.956, "b": 3.53, "c": 8.374, "beta": 106.57}, "sites": [["Cr", "2e", 0.2434, 0.25, 0.0065], ["Sb", "2e", 0.7789, 0.25, 0.4888], ["S", "2e", 0.6542, 0.25, 0.1542], ["S", "2e", 0.8519, 0.25, 0.8313]], "relaxed_in": "r²SCAN", "starting_structure": "a calculated one from the Alexandria database"}, "ground_state": {"method": "r²SCAN", "program": "dft", "energy_above_hull_meV_per_atom": 43, "magnetic_order": "antiferromagnetic"}, "notes_on_the_results": {"notes": ["With 2% less and more volume (steps of 0.02 in ln V), and the shape and atoms relaxed, in the same magnetic order, the pressure changes by +1.26 and −1.20 GPa, which is a bulk modulus of 61.4 GPa. Each 1% of volume changes a by 0.49%, b by 0.32% and c by 0.05%, and the angles too.", "The integral of the spin density's size, which is 0.82 μB per atom, changes by −0.80% when squeezed and by +0.82% when stretched, so d ln m/d ln V is 0.40.", "Its elastic constants didn't settle whether the structure is mechanically stable, and these results are for it with its symmetry kept.", "The remaining notes are on the crystal's structure and ground state.", "Against the structure on which the magnetic orders were first compared, the lowest one's relaxation strains the crystal by up to 2.5% and shifts atoms by up to 0.08 Å."]}, "run_times": {"this_property": ["r²SCAN relaxation in a fixed cell, 9 runs (16 atoms, 280 k-points, spin-polarised): from 65 s (3 steps) to 1.8 min (5 steps) on 16 vCPUs (Intel Xeon), summing to 12 min."]}}